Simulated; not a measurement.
{"film": "amorphous In–Ga oxide (In:Ga = 1:2)", "defect": "an oxygen vacancy", "method": "Plane-wave PAW DFT in VASP 6.6.1, with the potentials In_d, Ga_d_GW, Zn, O and H, at 450 eV, in a periodic amorphous cell of about 72 metal atoms, made self-consistent at the one k-point (¼, ¼, ¼). Each run begins with a rough one in PBEsol, which in a charged cell gives a BRMIX warning, as it starts from neutral atoms. Every run is a single point at a structure that r²SCAN relaxed in our DFT code, in a cell that a learned potential had quenched. A defect's structure is a minimum from a search about one site. It needn't be the lowest there, nor its charge the stable one. The cell has one defect for about 100 O, and a uniform background cancels any charge. Its O are matched to the perfect film's by the least movement, which also names any vacant site, and a distance from the defect is from the nearest of that site and its H. r²SCAN and LAK are meta-GGAs, and HSE06 is a screened hybrid. A quadrupole coupling, as NMR sees it, is C_Q = eQV_zz/h, where V_zz is the largest principal value in size of the electric field gradient at the nucleus, with the atoms at rest and no spin. η is that tensor's asymmetry, from 0 to 1, and near 1 the sign of C_Q means little. Q is 2.85783 for ²H, −25.58 for ¹⁷O, 772 for ¹¹⁵In, 107 for ⁷¹Ga and 122 for ⁶⁷Zn, in mb (Pyykkö, Mol. Phys. 116, 1328, 2018), the last good to 8%. The cores are frozen, so their polarisation is left out. The atoms described are any H, any hydroxyl's O, the nearest metal to any H on metal and, where electrons are trapped, the nearby metal or pair of metals whose spheres gain most s electrons in r²SCAN. Beside an H, those must also match the metals that hold the electrons in our DFT code. If that leaves no O or no metal, the most changed one is added, which is that within 4 Å whose 1s level the defect moves most, up or down. In, Ga and Zn count as bonded to O within 2.65, 2.35 and 2.5 Å, and to H within 2.45, 2.2 and 2.25, and H to O within 1.3.", "film's_making": "The film is modelled by 8 cubic, periodic and stoichiometric cells of 180 atoms, with no surface and no hydrogen of their own. A learned potential cooled each from a melt, at 10 K/ps from 1,900 to 700 K, at no pressure. r²SCAN relaxed the cells to zero pressure, though a cube keeps a shear stress of about 1 GPa, and aged them: it put a vacancy (neutral, and +2) or a proton at each O, or a hydride beside each metal atom, relaxed, undid that and relaxed again, and kept any form that was over 0.04 eV lower with no O–O or metal–metal bond. A wider search can still find lower ones. A sputtered or ALD film isn't made so, and its structure may differ.", "known_errors": "Against PySCF's r²SCAN with all electrons in 11 small molecules, the gradients at In, Ga and Zn were on average 10 to 12% too small with the usual potentials, and 2 to 4% with semicore ones, which free the next s and p shells. With either they were about 4% too small at O, and 3% too large at H. In four cells of amorphous InGaZnO₄, semicore potentials raised In's by 10%, Ga's by 9% and Zn's by 4%. No value here is corrected for that. In five defects' cells with the usual potentials, a cutoff of 600 eV or four k-points moved an element's in r²SCAN by under 1% on average. No larger cell was tried, and no second code has repeated a film.", "lab_check": "Against seven measured couplings of Zn, Ga and O in crystalline oxides and hydroxides, r²SCAN's median miss was 20%, which misses our bar of 15%, LAK's 20% and HSE06's 18%. r²SCAN's were 20 to 26% too small at three Ga, 43% at the one Zn, and up to 17% too large at three O. With semicore potentials, which we tried afterwards, its median miss was 18%. We found none at In or H, or in a film.", "series": "Quadrupole couplings: oxygen vacancies in amorphous In–Ga oxide (In:Ga = 1:2)", "cell": {"name": "cell 5, site 73", "atoms_with_no_defect": "In24 Ga48 O108", "side_Å": 13.04, "film's_density_g/cm³": 5.82}, "charge": "+2", "metals_about_the_vacant_site_in_the_perfect_film": "Ga3", "atoms_within_4_Å_of_the_defect_or_described_below,_by_their_numbers_in_this_cell,_xyz_in_Å": "the vacant site: 0.00 0.00 0.00; O 104: 1.06 0.14 -1.29; Ga 31: 0.89 1.69 -0.28; Ga 50: -0.13 -1.26 -1.74; O 118: -1.77 -1.38 -1.01; O 96: 1.56 1.37 1.44; Ga 43: -1.97 -0.03 1.75; O 110: -0.20 -0.34 2.71; In 1: 1.85 -0.73 2.03; O 137: 0.69 -2.42 1.31; O 81: -2.81 0.70 0.19; O 167: -0.54 2.83 -0.40; O 114: 1.35 -2.37 -1.49; Ga 40: 2.65 -0.97 -1.36; O 171: -1.62 0.96 -2.55; O 122: -1.46 1.88 2.34; O 142: -2.03 -1.93 1.80; O 73: 3.16 -1.01 0.41; Ga 64: -3.04 -0.04 -1.73; Ga 32: -2.35 -2.75 0.16; O 154: 2.21 2.79 -0.93; Ga 39: -0.01 1.42 3.48; Ga 71: -0.47 -2.41 2.85; Ga 68: -1.57 2.77 -2.07; O 95: -0.23 -1.40 -3.60", "about_this_form": ["The film doesn't go back once this defect is undone, so its changes include a lasting rearrangement."], "nuclei": [{"nucleus": "¹⁷O of atom 96", "is": "the most changed O within 4 Å", "neighbours_(and_how_many_O_each_metal_has)": "Ga at 1.87 Å (4 O), In at 2.11 Å (5 O), In at 2.19 Å (6 O)", "from_the_defect_Å": 2.53, "in_the_perfect_film": "Ga at 1.89 Å (5 O), In at 2.06 Å (5 O), In at 2.13 Å (5 O)", "moved_from_there_Å": 0.27, "in_the_perfect_film_in_r²SCAN": {"C_Q_MHz": 4.27, "η": 0.12}, "C_Q_MHz": {"r²SCAN": 4.44, "LAK": 4.2, "HSE06": 4.65}, "η": {"r²SCAN": 0.18, "LAK": 0.22, "HSE06": 0.14}}, {"nucleus": "⁷¹Ga of atom 71", "is": "the most changed metal within 4 Å", "neighbours": "O at 1.91, 1.93, 1.94, 2.03, 2.09 and 2.20 Å; nearest metal Ga at 2.78 Å", "from_the_defect_Å": 3.76, "in_the_perfect_film": "O at 1.84, 1.87, 1.87 and 1.87 Å; nearest metal Ga at 2.95 Å", "moved_from_there_Å": 0.36, "in_the_perfect_film_in_r²SCAN": {"C_Q_MHz": -18.3, "η": 0.46}, "C_Q_MHz": {"r²SCAN": -18.5, "LAK": -18.6, "HSE06": -19.1}, "η": {"r²SCAN": 0.64, "LAK": 0.63, "HSE06": 0.63}}], "other_atoms_within_4_Å": {"columns": "the atom (and its neighbours), its distance from the defect in Å, C_Q in MHz in the perfect film in r²SCAN, the same here in r²SCAN, LAK and HSE06, and η here in r²SCAN", "rows": ["O 104 (Ga3, was Ga4) 1.68 -3.10 5.94 5.61 6.14 0.23", "Ga 31 (4 O, was 5 O) 1.93 22.1 -8.7 -8.8 -9.1 0.39", "Ga 50 (4 O, was 5 O) 2.16 24.9 -22.0 -22.1 -23.0 0.91", "O 118 (Ga3) 2.46 6.51 6.28 5.93 6.49 0.59", "Ga 43 (5 O, was 4 O) 2.63 12.2 16.1 16.1 16.7 0.92", "O 110 (InGa3, was InGa2) 2.74 4.00 3.23 2.99 3.43 0.36", "In 1 (6 O, was 5 O) 2.84 -255 141 141 150 0.54", "O 137 (InGa2) 2.84 6.50 5.13 4.84 5.33 0.94", "O 81 (Ga3) 2.91 4.70 5.02 4.78 5.19 0.30", "O 167 (InGa2) 2.91 3.38 -4.00 -3.81 -4.13 0.90", "O 114 (Ga3) 3.11 4.93 4.77 4.54 4.92 0.71", "Ga 40 (4 O) 3.13 21.0 25.0 25.2 26.0 0.71", "O 171 (Ga3) 3.17 3.82 4.81 4.53 4.99 0.65", "O 122 (InGa3, was InGa2) 3.33 4.43 -1.71 -1.56 -1.85 0.90", "O 142 (Ga3) 3.34 5.81 5.30 5.02 5.45 0.12", "O 73 (In2Ga) 3.34 4.66 4.48 4.19 4.67 0.44", "Ga 64 (5 O) 3.50 -19.8 16.5 16.6 17.3 0.58", "Ga 32 (4 O) 3.62 -11.9 12.4 12.6 12.8 0.76", "O 154 (Ga3) 3.68 4.13 3.90 3.68 4.04 0.75", "Ga 39 (5 O) 3.76 -11.2 -16.3 -16.7 -16.9 0.72", "Ga 68 (5 O) 3.80 9.4 -9.0 -9.2 -9.2 0.22", "O 95 (Ga4) 3.87 -2.83 -2.69 -2.57 2.80 0.99"]}, "run_times": ["r²SCAN ground state, with core levels and field gradients, in VASP, 2 runs (179 to 180 atoms): 597 to 662 s each on 16 vCPUs (Intel Xeon).", "LAK ground state, with core levels and field gradients, in VASP (179 atoms): 1,097 s on 16 vCPUs (AMD EPYC).", "HSE06 ground state, with core levels and field gradients, in VASP (179 atoms): 2,470 s on 16 vCPUs (Intel Xeon)."]}